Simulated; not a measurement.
{"formula": "Li3LaBi2", "space_group": "P-3m1", "property": "Seebeck coefficient against doping and temperature", "of": {"carriers": "electrons"}, "method": {"name": "Boltzmann equation at a constant relaxation time, on HSE06's bands with spin–orbit coupling, as our own script fitted them to its levels and r²SCAN's", "program": "The DFT code and BoltzTraP2 26.3.1", "known_error": "In our tests on five undoped semimetals at 300 K, it had the wrong sign in two, and missed the measured coefficients by 8 to 79 μV/K, while it gave another, Fe₂VAl, a false gap of about 1 eV. In later tests with the DFT code on ScAs and WSi₂, whose bands overlap by over 1 eV, it had the right signs, and missed their small coefficients by up to 7 μV/K. In our tests on 16 doped crystals with gaps under 1 eV in r²SCAN, it missed 66 measured coefficients by 20 μV/K in the median, and nine in ten by under 70."}, "notes": ["BoltzTraP2 interpolated the bands from 618 k-points that symmetry leaves distinct, and misses further points near the edges by about 1 meV.", "Each mass is that of one parabolic band with as many electrons and the same conductivity or Seebeck coefficient. Those are of the electrons alone, and count the undoped crystal's own among them.", "The values without an axis are for grains of all orientations side by side.", "While one sign of carrier conducts, the coefficient depends on how the relaxation time changes with energy, and not on its length. The second set of values has scattering in proportion to the density of states, which in doped crystals missed measurements by more, nearly always falling short, and sometimes had the wrong sign. Among undoped semimetals it had the measured sign in CoSi, NbP, NbAs, TaAs and ScAs, but on r²SCAN's bands not in Fe₂VAl.", "Doping only moves the Fermi level in the static crystal's bands, which is crude at 10²¹ per cm³. Phonon drag and polarons are left out, and whether the crystal can be so doped or so heated isn't calculated.", "The remaining notes are on the crystal's structure and ground state.", "Without spin–orbit coupling, the gap in r²SCAN of a compound of Pb, Bi or Po can be far wider than the real one, as it is in PbTe and Bi₂Te₃.", "With spin–orbit coupling a gap in r²SCAN is usually too narrow, so it needn't be nearer the real one than the gap without."], "caution": "Some of these results are doubtful; see the notes after them.", "structure": {"cell": {"a": 4.733, "c": 7.604}, "sites": [["Li", "1a", 0, 0, 0], ["Li", "2d", "1/3", "2/3", 0.1416], ["La", "1b", 0, 0, 0.5], ["Bi", "2d", "1/3", "2/3", 0.7563]], "relaxed_in": "r²SCAN", "starting_structure": "a measured one from the Crystallography Open Database"}, "values": {"net_doping_per_cm3": [1e+18, 1e+19, 1e+20, 1e+21], "seebeck_coefficient_microvolt_per_K": {"300 K": [-20, -23, -41, -40], "600 K": [-17, -22, -55, -73], "900 K": [-11, -15, -50, -98]}, "seebeck_coefficient_with_scattering_by_density_of_states_microvolt_per_K": {"300 K": [29, 25, 0, 8], "600 K": [48, 47, 31, -2], "900 K": [54, 54, 48, -4]}, "seebeck_coefficient_by_axis_microvolt_per_K": {"a": {"300 K": [-34, -37, -54, -45], "600 K": [-40, -45, -80, -82], "900 K": [-39, -44, -81, -110]}, "c": {"300 K": [4, 2, -10, 0], "600 K": [26, 24, 5, -6], "900 K": [51, 49, 33, -7]}}, "conductivity_over_relaxation_time_1e18_per_ohm_m_s": {"300 K": [12, 12, 15, 54], "600 K": [15, 15, 17, 53], "900 K": [20, 20, 21, 51]}, "conductivity_over_relaxation_time_by_axis_1e18_per_ohm_m_s": {"a": {"300 K": [12, 12, 16, 71], "600 K": [15, 15, 18, 70], "900 K": [20, 20, 22, 68]}, "c": {"300 K": [13, 13, 14, 20], "600 K": [15, 15, 15, 19], "900 K": [18, 18, 17, 18]}}, "undoped_seebeck_coefficient_microvolt_per_K": {"300 K": -20, "600 K": -17, "900 K": -10}, "undoped_seebeck_coefficient_with_scattering_by_density_of_states_microvolt_per_K": {"300 K": 29, "600 K": 48, "900 K": 54}, "undoped_seebeck_coefficient_by_axis_microvolt_per_K": {"a": {"300 K": -33, "600 K": -39, "900 K": -39}, "c": {"300 K": 5, "600 K": 27, "900 K": 51}}, "undoped_conductivity_over_relaxation_time_1e18_per_ohm_m_s": {"300 K": 12, "600 K": 15, "900 K": 20}, "undoped_conductivity_over_relaxation_time_by_axis_1e18_per_ohm_m_s": {"a": {"300 K": 11, "600 K": 15, "900 K": 20}, "c": {"300 K": 13, "600 K": 15, "900 K": 18}}, "undoped_carriers_of_each_sign_per_cm3": {"300 K": 5.6e+19, "600 K": 7.8e+19, "900 K": 1.2e+20}, "fermi_level_above_the_conduction_band_bottom_eV": {"300 K": [0.06, 0.07, 0.11, 0.33], "600 K": [0.05, 0.05, 0.1, 0.31], "900 K": [0.02, 0.03, 0.07, 0.29]}, "conductivity_mass_in_electron_masses": {"300 K": [0.28, 0.28, 0.31, 0.52], "600 K": [0.34, 0.34, 0.36, 0.54], "900 K": [0.4, 0.41, 0.42, 0.56]}, "seebeck_mass_in_electron_masses": {"300 K": [0.72, 0.73, 0.76, 1.3], "600 K": [0.81, 0.81, 0.85, 1.3], "900 K": [0.95, 0.95, 0.98, 1.3]}, "highest_power_factor_over_relaxation_time_1e10_W_per_m_K2_s": {"300 K": 8.5, "600 K": 28, "900 K": 49}, "doping_at_that_power_factor_per_cm3": {"300 K": 1e+21, "600 K": 1e+21, "900 K": 1e+21}, "seebeck_coefficient_at_that_power_factor_microvolt_per_K": {"300 K": -40, "600 K": -73, "900 K": -98}, "with_a_coefficient_of_at_least_100_microvolt_per_K": {"highest_power_factor_over_relaxation_time_1e10_W_per_m_K2_s": {"900 K": 47}, "doping_at_that_power_factor_per_cm3": {"900 K": 9e+20}, "seebeck_coefficient_at_that_power_factor_microvolt_per_K": {"900 K": -100}}, "overlap_of_these_bands_eV": 0.22}, "ground_state": {"method": "r²SCAN", "program": "dft", "energy_above_hull_meV_per_atom": 0, "magnetic_order": "none"}, "notes_on_the_results": {"notes": ["The bands are r²SCAN's, corrected by a fit to HSE06's own levels at 46 k-points. Near the edges the fit misses a point that is left out of it by about 4 meV, on average.", "The bands have an overlap of 0.22 eV, against an overlap of 0.01 eV in r²SCAN with spin–orbit coupling. A narrow gap or an overlap can change much with the method, and these results with it. HSE06 places f bands only roughly, so these results would be unreliable if the narrow f bands of La lay near a band edge, which this calculation doesn't tell.", "Within 0.3 eV of their bottom, the conduction bands have minima at L (3 valleys). Valleys with a barrier of under 15 meV between them count as one.", "The undoped crystal's own electrons and holes change the coefficient by 10 μV/K or more up to 10²⁰ per cm³ at 300 K, up to 10²⁰ at 600 K and up to 10²⁰ at 900 K, and the second set's often at heavier doping and lower temperature too. Those values hang on the overlap, and on giving electrons and holes the same relaxation time.", "The undoped values hang on the overlap, and the coefficient above all on the assumption that electrons and holes have the same relaxation time. At 300, 600 and 900 K the two sets disagree even in its sign, so the bands alone don't settle it.", "The highest power factor is sought among the dopings of 10¹⁷ to 10²¹ per cm³ that give the coefficient the carriers' own sign, and leave the Fermi level within 0.5 eV of the overlap. At 300, 600 and 900 K it is still rising at one of those limits. At 300, 600 and 900 K its coefficient is under 100 μV/K in size, so the carriers' own conduction of heat would leave a poor thermoelectric."]}, "run_times": {"this_property": ["r²SCAN+SOC single point with band energies, 6 runs (6 atoms, 144 k-points): from 8 s (bands at 38 k-points) to 55 s (bands at 173 k-points) on 16 vCPUs (Intel Xeon), summing to 2.3 min.", "r²SCAN+SOC single point with band energies, 2 runs (6 atoms, 144 k-points, bands at 12 k-points): 19 to 22 s each on 4 vCPUs (Intel Xeon).", "Gaussian-process model of a hybrid's correction to the bands, 3 runs: 1 to 2 s each on 4 vCPUs (AMD EPYC), summing to 5 s.", "HSE06+SOC single point with band energies, 2 runs (6 atoms, 75 k-points, light settings): 55 s (bands at 15 k-points) and 76 s (bands at 19 k-points) on 16 vCPUs (AMD EPYC).", "BoltzTraP2, band interpolation and Boltzmann transport (6 atoms, 5 bands, 618 irreducible k-points): 22 s on 4 vCPUs (AMD EPYC).", "BoltzTraP2, band interpolation and search for valleys (6 atoms, 5 bands, 618 irreducible k-points): 18 s on 4 vCPUs (AMD EPYC).", "Together these used 77 vCPU-minutes."]}}